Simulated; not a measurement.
{"series": "Fe adatoms on α-quartz SiO₂(0001), with different endings", "what_changes": "the surface's ending", "about": "These values are gathered from the members' own records, and the series may have further members that aren't given here. A pair of members is compared in the methods that have both. The methods disagree on it if two put it in opposite orders, each by more than any stated margin, and it's otherwise too close to tell if one is within that margin. Signs are counted likewise. A percentage is null where the mean size is within the margin. Agreement between methods doesn't show that they're right.", "quantities": [{"quantity": "adsorption energy, in eV", "methods_and_checks": ["Plane-wave PAW in the DFT code. Sites and paths were searched on a learned potential that was corrected to each member's first method, and were converged in every semilocal one, while any hybrid's values are single points. An adsorption energy is from the clean slab and the free atom, and is negative where the atom binds. Against 26 measured adsorption energies of metal atoms, nearly all on metals, r²SCAN+rVV10's median error is 26% (0.53 eV; always guessing the measured median gives 15%), and it binds too strongly in 21. That misses our mark of 10%."], "members": [{"member": "bare α-quartz SiO₂(0001), closed by siloxane bridges", "note": "Its own record lists a doubt.", "r²SCAN+rVV10": -0.277, "rev-vdW-DF2": -0.194, "PBEsol": -0.161, "HSE06+D3(BJ)": -0.153}, {"member": "α-quartz SiO₂(0001) with 9.7 geminal silanols per nm²", "note": "Its own record lists a doubt, and the adatom is only metastable on the surface. A rearranged structure has an adsorption energy of -1.47 eV in r²SCAN+rVV10. The search's lowest site opens no bond of the surface's caps. A separate start, with the atom inside one of the surface's bonds to H, ended with one O–H bond open, 2.10 eV lower in r²SCAN+rVV10. So any barriers are those of a metastable adatom, and the barrier to that reaction wasn't calculated. Any adsorption energy in this series is that of the opened structure.", "r²SCAN+rVV10": -2.789, "rev-vdW-DF2": -2.421, "PBEsol": -2.597}], "agreement": {"margin": 0.02, "all methods": {"on_each_member's_sign": {"agree": 2, "disagree": 0}, "on_each_pair's_order": {"agree": 1, "disagree": 0}}, "rev-vdW-DF2 against r²SCAN+rVV10": {"on_each_member's_sign": {"agree": 2, "disagree": 0}, "on_each_pair's_order": {"agree": 1, "disagree": 0}, "mean_difference": 0.226, "mean_absolute_difference_as_percent_of_the_mean_size": 14.7, "mean_absolute_difference_in_changes_between_members_as_percent_of_their_mean_size": 11.3}, "PBEsol against r²SCAN+rVV10": {"on_each_member's_sign": {"agree": 2, "disagree": 0}, "on_each_pair's_order": {"agree": 1, "disagree": 0}, "mean_difference": 0.154, "mean_absolute_difference_as_percent_of_the_mean_size": 10.0, "mean_absolute_difference_in_changes_between_members_as_percent_of_their_mean_size": 3.0}}}]}